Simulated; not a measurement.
{"formula": "MgPtTeO6", "space_group": "P-31c", "property": "large polarons", "method": {"name": "r²SCAN, by Fröhlich's model and Feynman's solution of it, from the band masses, the Born charges and the vibrations at Γ", "program": "dft", "known_error": "In our tests on six simple semiconductors and halides, the electrons' coupling lay within 20% of the value that follows from measurements in five (listed by Devreese, arXiv:cond-mat/0004497) and was half of it in CuCl (whose measured phonon we took from memory), and holes, edges of d or f bands and compounds of Pb, Bi or Po weren't tested."}, "notes": ["Spin–orbit coupling is left out. Where an edge is made of the levels of Pt or Te, other than s levels, it can change that carrier's mass severalfold, and the other values change with the mass.", "Masses are in electron masses, at the polar phonons' energy from each band edge, and α is the Fröhlich coupling. The model leaves out short-range forces, which can trap a carrier whatever its α.", "Here k is in the reciprocal vectors of the cell that is given.", "The remaining notes are on the crystal's structure and ground state.", "In our tests on compounds of Rh, Ir, Pd, Pt or Au with oxygen or a halogen, the gap in r²SCAN was typically 30 to 50% narrower than HSE06's, which may itself be too wide."], "structure": {"cell": {"a": 5.127, "c": 8.96}, "sites": [["Mg", "2b", 0, 0, 0], ["Pt", "2c", "1/3", "2/3", 0.25], ["Te", "2d", "2/3", "1/3", 0.25], ["O", "12i", 0.0099, 0.354, 0.6326]], "relaxed_in": "r²SCAN", "starting_structure": "a calculated one from the Alexandria database"}, "values": {"electron_frohlich_coupling": 2.02, "electron_polaron_binding_meV": 133, "electron_polaron_mass_m_e": 2.1, "hole_frohlich_coupling": null, "hole_polaron_binding_meV": null, "hole_polaron_mass_m_e": null, "mean_longitudinal_polar_phonon_meV": 64}, "ground_state": {"method": "r²SCAN", "program": "dft", "energy_above_hull_meV_per_atom": 0, "magnetic_order": "none"}, "notes_on_the_results": {"notes": ["ε∞ is 4.57 and ε₀ is 9.50, and 1/ε∞ − 1/ε₀, as a mean over directions, is 0.116. The longitudinal polar modes that screen most lie between 34 and 88 meV.", "Electrons, at a point near k = (0.22, 0.22, 0.35): the conductivity mass is 1.4, and α uses ⟨√m⟩² = 1.3. Summed over the polar modes, α is 2.02, and with a mean phonon of 64 meV the length √(ħ/2mω) is 6.7 Å. The polaron is bound by 133 meV, and its mass is 2.1. Another valley at Γ, 0.14 eV further from the gap, is left out.", "Holes, at a point near k = (0.53, −0.06, 0.35): the conductivity mass is 3.5, and α uses ⟨√m⟩² = 4.5. Summed over the polar modes, α is 3.60, and with a mean phonon of 65 meV the length √(ħ/2mω) is 3.6 Å. The polaron is bound by 245 meV, and its mass is 9.8. With the band's anisotropy, the coupling adds to the polaron's mass, to first order, as α = 4.50 would in a round band. By direction and band, the masses run from about 1.8 to 20 or more, so one mass stands for them only roughly. So heavy a carrier, with so short a length, may really be a small polaron, which this model doesn't describe. The band is no ellipsoid, and by a rough estimate its warping could change the polaron's mass by over a fifth. None of these numbers for the holes counts as a value, since in some directions their band turns back short of the energy at which its mass is fitted, so that the fitted masses jump from one direction to the next.", "Each band within 0.12 eV of an edge is calculated out to 0.4 Å⁻¹ from it, and interpolated smoothly between the calculated directions. The conductivity mass is from the carriers' mean squared speed in those bands, by Boltzmann's weights. Their kT is set to two fifths of the phonons' energy, so that a parabolic band's current would be carried at that energy.", "For the coupling and the range of masses, a band is taken as a parabola in each direction, which understates α and the polaron's mass where it flattens further out. Where it doesn't reach the phonons' energy, the parabola is fitted where it comes nearest to that, and is rough. In the coupling, a split-off band counts by its Boltzmann factor at 300 K, or is left out if it's over 0.04 eV away and flat in some direction. A polaron's mass is the conductivity mass times the factor that Feynman's whole solution gives for the ellipsoid that best fits its band."]}, "run_times": {"this_property": ["r²SCAN DFPT Γ-point phonons, permittivity and Born charges with their ground state (18 atoms, 75 k-points, further k-points of its own for the field's response): 32 s on 16 vCPUs (AMD EPYC).", "r²SCAN single point with band energies, 2 runs (18 atoms, 48 k-points, bands at 197 k-points): 13 to 14 s each on 16 vCPUs (AMD EPYC).", "r²SCAN single point with band energies, 4 runs (18 atoms, 48 k-points): from 5 s (bands at 1 k-point) to 7 s (bands at 3 k-points) on 4 vCPUs (AMD EPYC), summing to 24 s.", "Together these used 17 vCPU-minutes."]}}